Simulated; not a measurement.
{"formula": "SrRh2Zn5", "space_group": "Immm", "property": "optical response and colour of a metal", "method": {"name": "r²SCAN", "program": "dft", "known_error": "In our tests on 21 metals, its reflectance near 633 nm missed the measured one by 4 percentage points in the median, but by 19 to 28 in copper, TiN and AuAl₂, and in an earlier test by 38 in VN."}, "notes": ["The spectrum is that of independent particles, without local fields or spin–orbit coupling. The free electrons' damping isn't calculated, but taken as 0.1 eV. The transitions between bands are smeared by 0.1 eV, and their lifetimes, which would smooth peaks and dips, are left out.", "A reflectance is a flat surface's at normal incidence, and the colour is that of its mirror reflection in daylight. They and ε are means over polarisations. The film is free-standing and has that mean ε, and the sunlight is AM1.5G. The sphere is far smaller than the wavelength, and a value for a range is a mean over photon energy.", "The lowest plasmon is taken as the first energy at which ε₁ rises through zero with an ε₂ under 2, or under 5 if that zero is sharp. The strongest peak of energy loss can lie far higher. Over 8 eV ε₁ often grazes zero, so the plasmon can be many eV wide, and another zero could have counted. Its energy hasn't been tested against measurement."], "structure": {"cell": {"a": 4.094, "b": 7.286, "c": 9.991}, "sites": [["Sr", "2a", 0, 0, 0], ["Rh", "4j", 0.5, 0, 0.258], ["Zn", "2d", 0.5, 0, 0.5], ["Zn", "8l", 0, 0.1814, 0.332]], "relaxed_in": "r²SCAN", "starting_structure": "a calculated one from the Alexandria database"}, "values": {"unscreened_plasma_energy_of_free_electrons_eV": 4.8, "least_unscreened_plasma_energy_over_polarisations_eV": 4.35, "polarisation_of_plasmon_and_onset": "along a", "lowest_plasmon_eV": 11.17, "interband_onset_eV": null, "reflectance_percent": {"450 nm": 54, "550 nm": 62, "633 nm": 68, "650 nm": 68}, "permittivity_at_633_nm": {"ε1": -12, "ε2": 14}, "interband_ε2": {"0.5 eV": 66, "0.75 eV": 32, "1 eV": 28, "1.25 eV": 27, "1.5 eV": 23, "2 eV": 13, "3 eV": 7.2, "5 eV": 4.2}, "plasmonic_quality_−ε1/ε2_at_633_nm": 0.86, "colour_CIELAB": {"L*": 83, "a*": 2, "b*": 8, "C*": 8}, "sunlight_absorbed_by_an_opaque_piece_percent": 34, "daylight_through_a_10_nm_film_percent": 35, "width_of_hyperbolic_range_eV": 0.0, "absorption_of_a_small_sphere_in_water_um2_per_um3": {"400 to 700 nm": 25, "700 to 1350 nm": 5.2}, "mean_interband_ε2_from_800_to_2500_nm": 31}, "ground_state": {"method": "r²SCAN", "program": "dft", "energy_above_hull_meV_per_atom": 73, "magnetic_order": "none"}, "notes_on_the_results": {"notes": ["The free electrons' plasma energy is 4.80 eV (5.2 along a, 4.9 along b and 4.3 along c). The plasmon is given for light polarised along a, where the crystal conducts best. That polarisation's ε₁ first rises through zero at 6.14 eV, but with an ε₂ of 2.4 that is too damped to count as a plasmon. With such a loss a zero counts only if its width is under a fifth of its energy, and this one's width is 1.85 eV. The lowest zero that is sharp, or has little loss, is the plasmon at 11.17 eV.", "For light polarised along a, the ε₂ of the transitions between bands is already over 1 at 0.3 eV, the lowest energy that is looked at, so no onset is given. A clear window, in which it stays under 1 just above the plasmon, is looked for only where the plasmon lies under 5 eV.", "At 633 nm, by axis, ε is −16 + 17i along a, −15 + 16i along b and −6.2 + 9.9i along c. Depending on the polarisation, it reflects 73% along a, 72% along b and 59% along c, a contrast of 14 points.", "The absorption of a small sphere of it in water has no strong, clear peak between 0.5 and 5 eV, but rises to 106 μm² per μm³ by 5 eV. The sphere's plasmon needs ε₁ near −3.5 and a small ε₂.", "From 3.49 eV to 4.31 eV, ε₁ is negative for one polarisation and positive for another, and that is the widest of several such stretches. But to count as hyperbolic it has to be larger in size than ε₂ in both, and no such range is 0.05 eV wide. Within that stretch it comes nearest at 4.00 eV, where ε is −4.3 + 6.9i along a, −3.6 + 4.9i along b and 1.1 + 6.9i along c."]}, "run_times": {"this_property": ["r²SCAN single point with independent-particle optics (8 atoms, 432 k-points, 216-point k-mesh for the optics, 113 bands, k·p interpolation between the k-points): 62 s on 4 vCPUs (AMD EPYC)."]}}